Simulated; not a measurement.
{"property": "core-level binding energies and their shifts (XPS)", "surface": "hydroxylated monoclinic ZrO₂(-111), with 4.5 bridging OH per nm²", "species": "H2S (hydrogen sulfide), adsorbed whole. Its S is bonded to 1 Zr of the surface. It donates 1 hydrogen bond.", "structure_from": "r²SCAN+rVV10 in our DFT code relaxed it, after a search with a learned potential. It's the lowest structure found in which the adsorbate stays whole, but the search also met a lower product of a reaction. In that functional it lies at -0.72 eV from the clean slab and the free adsorbate.", "series": ["Core levels after adsorption of the hydrides of Si, P, S and Cl on hydroxylated monoclinic ZrO₂(-111), with 4.5 bridging OH per nm², changing the element", "Core levels after adsorption of the hydrides of group 16 on hydroxylated monoclinic ZrO₂(-111), with 4.5 bridging OH per nm², changing the element", "Core levels after adsorption of H2S and the thiols, RSH, on hydroxylated monoclinic ZrO₂(-111), with 4.5 bridging OH per nm², changing the group R", "Core levels after adsorption of H2S on hydroxylated crystalline oxides, changing the oxide", "Core levels after adsorption of H2S on monoclinic ZrO₂(-111), changing how the surface is ended"], "slab": "The slab was cut from the bulk crystal, with 3 trilayers, of which the lowest is held. Water was split on it, at places that were sought with the learned potential PET-MAD and ranked in r²SCAN+rVV10. Its back has the same ending, which is held too. Here its cell has 14 H, 78 O, 36 Zr and S in all, on 1.33 nm², which makes 0.75 of the added species per nm². Every OH bridges two Zr, whereas half of those on the like face of HfO₂ are terminal, so the two differ in their sites as well as their cation.", "definition": "A binding energy is the energy that takes one electron out of that atom's core shell, with the other electrons relaxed and the nuclei held, as in the main line of an X-ray photoelectron spectrum (XPS). It counts from the clean face's vacuum level, with the substrate's own lines held where they are on the clean face, as spectra are aligned in practice. A measured spectrum counts from the sample's Fermi level, and so lies several eV lower, so it's the distances between the lines here, the substrate's included, that compare with one. A shift is this line less the other, so that a positive one is a higher binding energy. Its initial-state part is the change in the depth of the shell's Kohn–Sham level without a hole, and its final-state part is the rest, which is negative where the hole is better screened. Satellites, multiplets and vibrations are left out.", "method": "Plane-wave PAW DFT in VASP 6.6.1, in r²SCAN, HSE06 and PBEsol, all on that one structure, with a cutoff of 450 eV, real-space projectors, Gaussian smearing of 0.05 eV, the Γ point, and the Coulomb kernel cut off across the vacuum. The PAW files are H, O, Zr_sv and S_GW. Each energy is the difference of two self-consistent total energies, with and without the hole (ΔSCF). The hole is spherical and has no spin, and the rest of the core is frozen. The runs have no spin. The electron leaves the slab. Our own classical correction turns the thin slab, with a hole in every cell, into a thick solid with one hole. It treats the hole as a charge in a layered dielectric (after Komsa and Pasquarello, Phys. Rev. Lett. 110, 095505, 2013), whose permittivity is the slab's own answer to a field in r²SCAN. With a hole the bands' fillings are held, with few or no empty bands, so VASP's warnings of too few bands and of their order are expected. The energy is minimised until a step gains under 3 meV, or for at most 16 steps (twice, if those still gain over 30), in PBEsol from the ground state's orbitals, and then in each other functional from the last one's. That aims at the state which grows out of the ground state, though where the hole pulls an empty level down, electrons can drift into it. Charges are Bader's, from critic2, and count the hole's own. They're only a rough guide to a shift, since a hole makes its atom's basin swell, and the border between two atoms of one element moves easily. So a species' gain of Bader electrons overstates what the hole draws from the slab, most of all where its atom is bonded to the surface. A bond here is a distance within about 0.4 Å of the sum of two covalent radii.", "scale": "The calculation gives only differences, so each functional is made to match one measured line of each element, which no shift depends on: S 2p3/2 at 170.2 eV in H2S gas (as given by Jolly, 1980); Zr 3d5/2 at 178.8 eV from the Fermi level in zirconium (as given by the X-Ray Data Booklet), with HSE06 made to match r²SCAN on ZrCl4 gas instead; O 1s at 539.9 eV in H2O gas (as given by Ozaki et al., 2016). ", "known_errors": "Our lab check was on OH, water and small molecules on oxides, half of them on TiO₂. r²SCAN missed 14 measured shifts between two lines of one element in one sample by 0.30 eV on average, or 11% of their mean size (HSE06 by 0.31 eV and PBEsol by 0.29 eV), and by 1.1 at most, and had the right sign in 14 of the 14 of 0.2 eV or more. It missed 4 distances between lines of unlike elements by 0.34 eV on average, or 0.16% (HSE06 by 0.26 eV and PBEsol by 0.53 eV), and by 0.5 at most. That met our own marks. It had no case like this one, with such a species on this sort of substrate, so these values' errors may be larger. A transition metal's own line in a compound is less sure: r²SCAN missed 6 measured shifts of Ti, Cr, Fe and Co between gases by 0.45 eV on average, or 18% (HSE06 by 0.30 eV). The scale of Zr is set in a metallic crystal, and carries over to other materials less well. On such scales r²SCAN's binding energies of gases were off from measurements by -0.1 to +0.1 eV for Sn, -1.2 to -0.3 eV for Ti, -1.1 to -0.3 eV for Cr, +0.3 to +0.4 eV for Fe and +0.2 to +0.9 eV for Co (at most 0.3%), and no other element was tested. A distance between such a line and another element's has that error too, and shifts between like compounds should be surer. On the molecules by which we chose the PAW files, r²SCAN's shifts differed on average from those of all-electron PySCF, whose whole core relaxes, by 0.29 eV for S (6%; 6 molecules; 0.05 eV in the final-state part alone), 0.05 eV for Zr (2%; 4 molecules; 0.05 eV in the final-state part alone) and 0.03 eV for O (2%; 8 molecules; 0.05 eV in the final-state part alone). In tests on a few insulators and semiconductors, a line moved by 0.03 eV on average and 0.16 at most with the holes twice as far apart, at the same coverage (21 holes, in PBEsol); by 0.03 eV on average and 0.10 at most with a thicker slab (9 holes, in PBEsol); by 0.01 eV on average and 0.08 at most with a finer k-mesh (15 holes, in PBEsol); by 0.03 eV on average and 0.13 at most with a cutoff of 600 eV and exact projectors (9 holes, in r²SCAN). Between our thin slabs of one compound, the distance of the substrate's own lines from each other varies by up to about 0.4 eV (0.7 in SrTiO₃). No shift of a surface species from a free molecule was checked against measurements, and such a one also has the error of the face's vacuum level. The lines are for this coverage, and include the field of the species in the other cells. In three PBEsol tests outside metals, a quarter of the coverage moved a line by 0.14 to 0.37 eV, or 14 to 27% of the species' change to the vacuum level. A line also depends on its structure: bonds 0.02 Å shorter moved one molecule's Hf 4f by 0.22 eV.", "substrate": {"about": "Its own lines are of a hole on one atom near the clean slab's middle, which is only 5 Å under its outermost atoms, moved by their initial-state shifts to the mean of that element's atoms there.", "binding_energy_eV": {"Zr 3d5/2": {"r²SCAN": 186.1, "HSE06": 186.12, "PBEsol": 185.78}, "O 1s": {"r²SCAN": 534.66, "HSE06": 534.63, "PBEsol": 534.83}}, "standard_deviation_of_those_atoms'_levels_in_r²SCAN_eV": {"Zr": 0.05, "O": 0.22}, "electronic_permittivity_in_the_slab's_middle_in_r²SCAN": 4.9, "change_of_the_vacuum_level_from_the_clean_face's_in_r²SCAN_eV": -0.05}, "lines": [{"line": "S 2p3/2", "atom": "S1", "which_is": "S in H2S, bonded to 2 H, and to Zr of the surface", "atoms_like_it_with_itself": 1, "bond_lengths_ang": {"H": [1.35, 1.36], "surface Zr": [2.93]}, "hydrogen_bonds": ["donated to O, 1.97 Å from the H"], "height_over_the_clean_face's_outermost_heavy_atom_ang": 1.3, "binding_energy_eV": {"r²SCAN": 168.69, "HSE06": 168.76, "PBEsol": 168.61}, "shifts": [{"from": "free H2S's S bonded to 2 H", "eV": {"r²SCAN": -1.51, "HSE06": -1.44, "PBEsol": -1.59}, "initial-state_part_in_r²SCAN_eV": 0.34, "final-state_part_in_r²SCAN_eV": -1.85}], "in_r²SCAN": {"bader_charge_without_and_with_the_hole_e": [-0.11, -0.11], "species'_gain_of_bader_electrons_with_the_hole": 0.2, "correction_for_the_hole's_images_already_included_eV": 2.57}}, {"line": "Zr 3d5/2", "atom": "Zr2", "which_is": "surface Zr bonded to 6 O, and to S of the species", "atoms_like_it_with_itself": 1, "bond_lengths_ang": {"O": [2.02, 2.05, 2.1, 2.1, 2.23, 2.33], "species S": [2.93]}, "height_over_the_clean_face's_outermost_heavy_atom_ang": -1.6, "binding_energy_eV": {"r²SCAN": 185.86, "HSE06": 185.87, "PBEsol": 185.56}, "shifts": [{"from": "the substrate's own line", "eV": {"r²SCAN": -0.24, "HSE06": -0.25, "PBEsol": -0.23}, "initial-state_part_in_r²SCAN_eV": -0.31, "final-state_part_in_r²SCAN_eV": 0.07}], "in_r²SCAN": {"bader_charge_without_and_with_the_hole_e": [2.62, 2.66], "correction_for_the_hole's_images_already_included_eV": 2.2}}], "agreement_of_the_functionals": {"shifts_whose_sign_they_agree_on": 2, "shifts_whose_sign_they_disagree_on": 0, "their_mean_span": "0.09 eV, or 10% of the shifts' mean size"}, "clean_face's_top_atoms'_binding_energies_in_r²SCAN_eV": ["Zr bonded to 7 O, 1.2 Å deep: 186.55", "Zr bonded to 6 O, 1.7 Å deep: 185.88", "Zr bonded to 7 O, 2.0 Å deep: 186.24"], "structure": {"about": "In Å, with z along the outward normal. The atoms with lines are numbered, and the rest of the species and the slab's nearest atoms follow.", "cell_ang": [[11.97, 0.0, 0.0], [-4.981, 11.115, 0.0], [0.0, 0.0, 22.0]], "atoms": ["S1 0.00 0.00 0.00", "Zr2 -0.46 -0.52 -2.84", "H 0.78 1.03 -0.43", "H 1.05 -0.83 0.17", "O 1.63 2.46 -1.50", "O -0.52 -0.91 -4.82", "O -0.87 1.47 -2.58", "O 1.53 0.10 -3.04", "O -1.74 -2.06 -2.18", "O 0.80 -2.31 -2.43", "O -2.62 -0.04 -3.57", "H 2.13 3.09 -0.98", "H 3.17 0.14 -0.88", "O 3.59 -0.65 -1.25", "Zr -0.10 3.48 -2.53", "Zr 2.70 -1.70 -2.97", "Zr -2.26 0.07 -5.68", "Zr -3.53 -2.02 -3.26", "Zr -0.76 -3.96 -2.50", "Zr 2.79 1.69 -3.28", "Zr -2.94 2.01 -2.97", "O -2.03 3.04 -1.26"]}, "run_times": ["the ground state of a slab in VASP, in PBEsol and then r²SCAN and then HSE06, with its answer to a field (129 atoms): 3,360 s on 16 vCPUs (Intel Xeon).", "a core hole of a slab in VASP, in PBEsol and then r²SCAN and then HSE06, 2 runs (129 atoms): 2,040 to 2,486 s each on 16 vCPUs (AMD EPYC, Intel Xeon)."]}